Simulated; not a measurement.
{"formula": "CaLa2Ni2", "space_group": "P4/mbm", "property": "plasma frequency and Fermi velocity", "method": {"name": "r²SCAN", "program": "The DFT code and BoltzTraP2 26.3.1", "known_error": "In our tests on 28 metals, its plasma frequencies missed the measured ones by 13% in the median and were mostly too high, most of all in the magnets Fe and FeSn, at 1.7 and 2.6 times the measured."}, "notes": ["BoltzTraP2 interpolated the bands from 564 irreducible k-points. The sums over the Fermi surface are at 300 K, without spin–orbit coupling. The plasma frequency is Drude's, unscreened. All electrons are taken to have one mean free path λ, which isn't calculated. Correlations that make electrons heavier are left out."], "caution": "The crystal's structure or ground state is in some doubt; see the notes after the results.", "structure": {"cell": {"a": 7.882, "c": 4.024}, "sites": [["Ca", "2a", 0, 0, 0], ["La", "4h", 0.1601, 0.6601, 0.5], ["Ni", "4g", 0.3838, 0.8838, 0]], "relaxed_in": "r²SCAN", "starting_structure": "a calculated one from the Alexandria database"}, "values": {"plasma_frequency_eV": 3.08, "rms_fermi_velocity_1e5_m_per_s": 3.24, "resistivity_times_mean_free_path_1e-16_ohm_m2": 17.8, "lowest_plasma_frequency_eV": 3.0, "highest_plasma_frequency_eV": 3.23, "resistivity_times_mean_free_path_along_best_axis_1e-16_ohm_m2": 16.4, "resistivity_times_mean_free_path_along_worst_axis_1e-16_ohm_m2": 18.5}, "ground_state": {"method": "r²SCAN", "program": "dft", "energy_above_hull_meV_per_atom": 75, "magnetic_order": "none"}, "notes_on_the_results": {"notes": ["The plasma frequency is 3.00 eV in the ab plane and 3.23 along c, with a root mean square of 3.08. On their own k-mesh, these sums have 0.86 states per eV and atom at the Fermi level.", "The resistivity times λ is 18.5 × 10⁻¹⁶ Ω m² in the ab plane and 16.4 along c, with a harmonic mean of 17.8.", "The remaining notes are on the crystal's structure and ground state.", "Another structure of this formula, one from Alexandria in space group Cmmm, lies 71 meV per atom below the crystal."]}, "run_times": {"this_property": ["r²SCAN single point with band energies (10 atoms, 180 k-points, bands at 42 k-points): 56 s on 4 vCPUs (Intel Xeon).", "r²SCAN single point with band energies, 6 runs (10 atoms, 180 k-points): from 8 s (bands at 96 k-points) to 32 s (bands at 564 k-points) on 16 vCPUs, summing to 98 s.", "BoltzTraP2, band interpolation and Boltzmann transport, 4 runs (10 atoms): from 3 s (8 bands, 42 irreducible k-points) to 4 s (9 bands, 564 irreducible k-points) on 4 vCPUs (Intel Xeon), summing to 13 s.", "Together these used 31 vCPU-minutes."]}}